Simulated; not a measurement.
{"formula": "Ba3P3O10Cl", "space_group": "Pca2_1", "property": "relaxed structure and ground state", "method": {"name": "rVV10", "program": "VASP 6.6.1", "in_general": "The crystal is relaxed with density functional theory in VASP, a plane-wave PAW code, using rVV10, a nonlocal van der Waals functional, with spin. DFT starts from a learned potential's guess (PET-MAD or PET-OMat) where that lies near the starting structure, and from the starting structure too where the guess goes far. A few collinear magnetic orders are tried wherever a moment survives, and the relaxation keeps the starting symmetry unless such an order lowers it. All this is at 0 K, for perfectly ordered crystals, without zero-point energy, spin–orbit coupling or a Hubbard U. VASP gives the energies, forces and stresses, and our own optimiser moves the atoms and the cell, with the stress corrected for the finite cutoff."}, "structure": {"cell": {"a": 14.301, "b": 5.615, "c": 14.261}, "sites": [["Ba", "4a", 0.0575, 0.0121, 0], ["Ba", "4a", 0.1824, 0.5006, 0.4249], ["Ba", "4a", 0.2023, 0.9978, 0.7128], ["P", "4a", 0.0327, 0.5004, 0.6531], ["P", "4a", 0.0836, 0.5144, 0.8608], ["P", "4a", 0.1805, 0.4905, 0.1297], ["O", "4a", 0.0083, 0.5187, 0.9372], ["O", "4a", 0.0224, 0.5447, 0.7639], ["O", "4a", 0.0477, 0.2382, 0.6325], ["O", "4a", 0.069, 0.4044, 0.1228], ["O", "4a", 0.1001, 0.6765, 0.6086], ["O", "4a", 0.1377, 0.2782, 0.8572], ["O", "4a", 0.1487, 0.7327, 0.8657], ["O", "4a", 0.1869, 0.7383, 0.085], ["O", "4a", 0.2111, 0.4843, 0.2321], ["O", "4a", 0.2242, 0.2896, 0.0703], ["Cl", "4a", 0.1188, 0.9967, 0.3577]], "relaxed_in": "rVV10", "starting_structure": "a measured one from the Crystallography Open Database", "before_relaxation": {"space_group": "Pca2_1", "cell": {"a": 14.277, "b": 5.597, "c": 14.159}, "sites": [["Ba", "4a", 0.0577, 0.0127, 0], ["Ba", "4a", 0.1829, 0.4991, 0.4269], ["Ba", "4a", 0.2027, 0.9973, 0.7132], ["P", "4a", 0.0349, 0.5034, 0.6515], ["P", "4a", 0.0852, 0.5137, 0.8594], ["P", "4a", 0.1774, 0.4913, 0.1316], ["O", "4a", 0.0082, 0.5182, 0.9326], ["O", "4a", 0.0298, 0.5447, 0.7604], ["O", "4a", 0.0508, 0.2467, 0.6299], ["O", "4a", 0.0676, 0.4099, 0.1254], ["O", "4a", 0.098, 0.6797, 0.605], ["O", "4a", 0.1385, 0.2804, 0.8571], ["O", "4a", 0.1481, 0.7301, 0.8671], ["O", "4a", 0.1841, 0.7352, 0.0879], ["O", "4a", 0.208, 0.4827, 0.2329], ["O", "4a", 0.2205, 0.2921, 0.0728], ["Cl", "4a", 0.1205, 0.9963, 0.3612]]}}, "values": {"volume_Å3_per_atom": 16.84, "density_g_per_cm3": 4.06, "formation_energy_eV_per_atom": -2.813, "band_gap_eV": 4.95, "least_direct_gap_eV": 4.95, "magnetic_order": "none"}, "measured": ["Measured at an unlisted temperature: a = 14.277 Å, b = 5.597 Å and c = 14.159 Å (Yu et al., Journal of the American Chemical Society, 2013; COD 4120694). The relaxed volume is 1.2% larger. In the measured cell, the relaxed fractional coordinates put every atom within 0.12 Å of its measured place."], "notes_on_the_results": {"notes": ["Relaxed Ba₃P₃O₁₀Cl: space group Pca2_1, 68 atoms in the primitive cell, 16.84 Å³ per atom, 4.06 g/cm³", "Neighbours: Ba1 has 9 O at 2.69 to 3.25 Å and 1 Cl at 3.24 Å [1 more O at 3.84 Å]. Ba2 has 7 O at 2.74 to 3.24 Å and 2 Cl at 3.08 and 3.12 Å [2 more O at 3.73 to 3.83 Å]. Ba3 has 8 O at 2.75 to 3.15 Å and 1 Cl at 3.29 Å [1 more O at 3.69 Å]. P1, P2 and P3 have 4 O at 1.52 to 1.67 Å. O1, O5, O6, O9 and O10 have 1 P at 1.52 to 1.54 Å and 3 Ba at 2.74 to 3.25 Å. O2 has 2 P at 1.61 and 1.64 Å (140° apart). O3 has 1 P at 1.52 Å and 2 Ba at 2.79 and 2.83 Å. O4 has 2 P at 1.61 and 1.67 Å (139° apart) and 1 Ba at 2.82 Å. O7 has 1 P at 1.54 Å and 3 Ba (1 at 2.75, 1 at 2.80 and 1 at 2.87 Å). O8 has 1 P at 1.53 Å and 3 Ba (1 at 2.69, 1 at 2.82 and 1 at 3.24 Å). Cl has 4 Ba at 3.08 to 3.29 Å. The shortest Ba–P distance is 3.44 Å.", "Formation energy: −2.813 eV per atom, from bcc Ba (space group Im-3m), black P (space group Cmce; measured enthalpies usually start from red P or else from white P, which lies higher), O₂ molecules and Cl₂ molecules.", "Magnetism: no moments survive from a start with parallel spins.", "Band gap (rVV10): 4.95 eV, direct, at Γ."]}, "run_times": {"this_calculation": ["The learned potential PET-MAD, first guess at the structure, which DFT may not use (68 atoms): 23 s on 4 vCPUs (Intel Xeon).", "VASP, rVV10 single point, 2 runs (68 atoms): 8.9 min (4 k-points, spin-polarised, light settings) and 16 min (24 k-points) on 32 vCPUs (Intel Xeon).", "The learned potential PET-OMat, finite-difference Hessian to precondition DFT's relaxation (68 atoms): 26 s on 4 vCPUs (AMD EPYC).", "VASP, rVV10 relaxation (68 atoms, 4 k-points, 4 steps): 20 min on 32 vCPUs (Intel Xeon).", "VASP, rVV10 single point with band energies (68 atoms, 8 k-points, bands at 28 k-points): 31 min on 32 vCPUs (Intel Xeon).", "Together these used 41 vCPU-hours."]}}